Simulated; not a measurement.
{"formula": "CsAgNiF5", "space_group": "Imma", "property": "a calculation that gave no result", "of": {"calculation": "magnetocrystalline anisotropy", "settings": {"functional": "r2SCAN", "self-consistent": false}}, "method": {"name": "magnetocrystalline anisotropy, for the crystal as relaxed in r²SCAN+U (U = 2.4 eV on Ni)", "program": "dft"}, "notes": ["The remaining notes are on the crystal's structure and ground state.", "r²SCAN+U can choose the wrong magnetic order, or give one to a crystal that really has none."], "caution": "The crystal's structure or ground state is in some doubt; see the notes after the results.", "structure": {"cell": {"a": 6.364, "b": 7.657, "c": 10.99}, "sites": [["Cs", "4e", 0, 0.25, 0.6133], ["Ag", "4c", 0.25, 0.25, 0.25], ["Ni", "4a", 0, 0, 0], ["F", "4e", 0, 0.25, 0.9389], ["F", "16j", 0.2261, 0.0597, 0.1177]], "relaxed_in": "r²SCAN+U (U = 2.4 eV on Ni)", "starting_structure": "a calculated one from the Open Quantum Materials Database"}, "ground_state": {"method": "r²SCAN+U", "program": "dft", "energy_above_hull_meV_per_atom": 34, "magnetic_order": "ferrimagnetic"}, "notes_on_the_results": {"notes": ["The anisotropy is not settled, since the spins' response to spin–orbit coupling comes out unstable. An unstable response may be the method's fault, or the calculated collinear order may be no minimum.", "The remaining notes are on the crystal's structure and ground state.", "The crystal has moments on Ag, which has no U, and in our tests on such compounds the gap in r²SCAN+U was typically a third of HSE06's."]}, "run_times": {"this_calculation": ["r²SCAN single point with force-theorem magnetic anisotropy, stopped by an error, 3 runs (16 atoms, 75 k-points, spin-polarised): 24 to 56 s each on 16 vCPUs, summing to 2.2 min."]}}